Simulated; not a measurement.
{"formula": "EuNiSi2", "space_group": "Cmcm", "property": "surface energy and work function", "of": {"face": "(1 1 0)", "termination": "Eu, with Si at 0.57 Å beneath it as cut"}, "method": {"name": "r²SCAN on a slab", "program": "dft", "known_error": "In our r²SCAN tests on four faces of Fe and Ni, work functions were 0.25 to 1.0 eV too low, and Fe's mean surface energy matched measurement; other magnets' are untested."}, "notes": ["The slab was started in the crystal's magnetic order, and no other was tried at the face.", "The surface stress is rough: in our test on one face of a metal, it went from 0.8 to 1.9 N/m with the mesh and the thickness.", "The moments are sizes, for each element's outermost atoms, however deep those lie. Each is within a sphere whose radius is about 0.4 of its atom's shortest bond, so a change in that bond at the face changes the value by that alone.", "The cut breaks 23.5 Eu–Si (3.08 to 3.21 Å), 11.7 Eu–Ni (3.13 Å) and 5.9 Ni–Si (2.36 Å) bonds per nm², for the two new faces together.", "The slab is bare and stoichiometric. A learned potential (PET-OMat) chose its cut and starting positions, from which r²SCAN relaxed it. A reconstruction may have been missed, and no other thickness was tried.", "The remaining notes are on the crystal's structure and ground state.", "r²SCAN puts Eu's filled 4f levels too high, which narrows the gap of a compound of divalent Eu or closes it, and its volume can be 5% too small. It also binds trivalent Eu too weakly, by about 0.6 eV for each Eu atom beyond its usual error, in our test against measurement.", "r²SCAN can choose the wrong magnetic order in a metal."], "structure": {"cell": {"a": 4.15, "b": 16.455, "c": 4.015}, "sites": [["Eu", "4c", 0, 0.1074, 0.25], ["Ni", "4c", 0, 0.319, 0.25], ["Si", "4c", 0, 0.4585, 0.25], ["Si", "4c", 0, 0.7504, 0.25]], "relaxed_in": "r²SCAN", "starting_structure": "a calculated one from the Materials Project", "slab": {"atoms": 48, "thickness_A": 12.1, "surface_cell": {"a": 8.03, "b": 8.49, "gamma": 90.0}}}, "values": {"surface_energy_J_per_m2": 1.28, "work_function_eV": 2.79, "tensile_surface_stress_averaged_over_directions_N_per_m": 1.4, "outer_atoms_move_out_from_slab_middle_A": {"Eu": 0.01}, "moment_within_spheres_of_topmost_atoms_μB": {"Eu": 6.8}, "their_moment_within_spheres_in_the_crystal_μB": {"Eu": 6.65}}, "ground_state": {"method": "r²SCAN", "program": "dft", "energy_above_hull_meV_per_atom": 0, "magnetic_order": "antiferromagnetic"}, "run_times": {"this_property": ["The learned potential PET-OMat, first guess at the structure, which DFT may not use (16 atoms): 8 s on 4 vCPUs (AMD EPYC).", "The learned potential PET-OMat, screening and relaxations of candidate slabs, 4 runs: from 29 s (at most 96 atoms, 1 face) to 2.9 min (at most 96 atoms, 12 faces) on 16 vCPUs (AMD EPYC), summing to 5.4 min.", "r²SCAN relaxation in a fixed cell, 4 runs (spin-polarised, cell with vacuum): from 99 s (48 atoms, 25 k-points, 4 steps) to 3.1 min (32 atoms, 49 k-points, 6 steps) on 16 vCPUs (AMD EPYC), summing to 8.9 min.", "r²SCAN single point, 7 runs (spin-polarised): from 81 s (16 atoms, 800 k-points) to 3.2 min (32 atoms, 100 k-points, cell with vacuum) on 16 vCPUs (AMD EPYC), summing to 16 min.", "Together these used 8.2 vCPU-hours.", "These runs were for 4 cuts of its faces together."]}}